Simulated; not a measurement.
{"formula": "CaAl4S7", "space_group": "Pmn2_1", "property": "point defect", "of": {"defect": "S vacancy", "site": ["S", "4b", 0.1191, 0.3064, 0.3114]}, "method": {"name": "HSE06 supercell at one k-point, with the atoms held where r²SCAN left them after a search in PBEsol, and corrected for its size", "program": "VASP 6.6.1, with our DFT code for the band gap and the permittivities, and pydefect 0.10.1 for the correction", "known_error": "Seven anion vacancies' levels were 0.5 eV from measured ones on average."}, "notes": ["Only the nearest neighbours are listed, so longer bonds may be left out.", "The remaining notes are on the crystal's structure and ground state.", "The gap in r²SCAN is typically 20 to 30% too narrow, by our tests."], "caution": "Some of these results are doubtful; see the notes after them.", "values": {"host_band_gap_eV": 4.52, "stable_charges": [2, 0, -2], "further_charges_may_be_stable": true, "transition_levels": [{"charges": "+2/0", "above_valence_band_eV": 1.64, "below_conduction_band_eV": 2.88}, {"charges": "0/-2", "above_valence_band_eV": 3.98, "below_conduction_band_eV": 0.54}]}, "structure": {"cell": {"a": 15.119, "b": 6.263, "c": 6.065}, "sites": [["Ca", "2a", 0, 0.0793, 0], ["Al", "4b", 0.1203, 0.6522, 0.2228], ["Al", "4b", 0.2493, 0.8352, 0.7341], ["S", "2a", 0, 0.812, 0.3603], ["S", "4b", 0.1184, 0.7286, 0.8612], ["S", "4b", 0.1191, 0.3064, 0.3114], ["S", "4b", 0.2448, 0.8176, 0.3543]], "relaxed_in": "r²SCAN", "starting_structure": "a guess, made by putting other elements into another crystal's structure, and relaxing or resizing it with learned potentials"}, "ground_state": {"method": "r²SCAN", "program": "our DFT code", "energy_above_hull_meV_per_atom": 53, "magnetic_order": "none"}, "notes_on_the_results": {"notes": ["Charges from +2 to −2 were calculated, in a supercell of 96 atoms whose images lie 12.5 Å apart. There, at one mean-value k-point, away from Γ, VASP relaxed 17 defect structures with PBEsol, and then, with r²SCAN, the best at each charge that the defect held. A relaxation stops, often at its first step in the second functional, once it is predicted to gain under 4 meV more in the first or 8 meV in the second, and that gain is counted. One that runs out of steps may have up to 50 meV left. The size correction (after Kumagai and Oba) uses a static permittivity of 6.9 to 8.2 by axis. Of three sites it is on the one that is lowest at a charge of +2, by 0.33 and 0.72 eV in PBEsol. Its other charges were started only there, and on another site its levels may differ. Of the four sites that S has, only three were calculated.", "VASP then ran HSE06 on five of the defect's structures and on the perfect cell, with the atoms held. Those are the states that were stable in r²SCAN or might become so, and the hybrid hasn't tested any other charge. The valence-band top is the perfect cell's highest level, moved by r²SCAN's step from its k-point to the true top, and the gap of 4.5 eV is HSE06's by our DFT code.", "As the Fermi level rises through the gap, the defect's charge goes from +2 to 0, then −2. (+2/0) lies 1.64 eV above the valence-band top and 2.88 eV below the conduction-band bottom. It takes more than one electron at once (negative U), and there the charge +1 lies 0.44 eV higher. (0/−2) lies 3.98 eV above the valence-band top and 0.54 eV below the conduction-band bottom. It takes more than one electron at once, but there the charge −1 lies 0.04 eV higher, so near that a negative U isn't shown.", "Counting from the valence-band top, the study from r²SCAN's energies, in the same gap, has (+2/0) at 1.66 eV; (0/−1) at 3.98 eV; (−1/−2) at 4.04 eV.", "At a charge of +2, one Al atom nearby moves 1.7 Å away from the site, and then has 4 S at 2.19 to 2.53 Å, while one other Al atom moves 1.5 Å away from the site. At a charge of 0, its 2 nearest Al (at first 2.23 Å away) move about 0.3 Å inwards. At a charge of −2, one Al atom nearby moves 1.4 Å, and then has 2 S at 2.38 Å and 1 Al at 2.65 Å.", "The study in r²SCAN has these doubts, which the hybrid hasn't tested. With the Fermi level at the conduction-band bottom, Al on S's site and a distant vacancy of Al together cost 1.0 eV less, so there this vacancy may turn into such a pair.", "HSE06 often makes so wide a gap too narrow, by a few tenths of an eV or, in the widest, by over 2 eV, so levels may lie further from one edge or both than is given, and one just inside the true gap may be missed."]}, "run_times": {"this_property": ["Our DFT code, r²SCAN single point (24 atoms, 18 k-points): 22 s on 4 vCPUs (AMD EPYC).", "Our DFT code, HSE06 single point with band energies (24 atoms, 12 k-points, bands at 5 k-points): 2.7 min on 16 vCPUs (AMD EPYC).", "Our DFT code, r²SCAN single point with band energies (24 atoms, 36 k-points, bands at 4 k-points): 35 s on 4 vCPUs (AMD EPYC).", "Our DFT code, r²SCAN DFPT Γ-point phonons, permittivity and Born charges with their ground state (24 atoms, 18 k-points, further k-points of its own for the field's response): 76 s on 16 vCPUs (AMD EPYC).", "pydefect, finite-size charge corrections, 20 runs: 2 to 4 s each on 4 vCPUs, summing to 47 s.", "Its runs, timed or not, include those on the perfect crystal, and the semilocal search for the defect's structures."]}}